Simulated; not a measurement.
{"material": "amorphous SiO₂/largely crystalline HfO₂ with an oxide layer of Tb", "family": "dipole layers between amorphous silica and largely crystalline hafnia", "design": {"dopant": "Tb", "codopant": null, "share": 50}, "added_cations_1e14_per_cm2": {"Tb": 7.26}, "method": "Learned potentials made this structure. NEP89 quenched the two films, and PET-MAD relaxed them, and then, with every mass set to 25 u, melted the middle of the stack at 5000 K, held it at 3200 K for 4.5 ps, cooled it to 1400 K in 9 ps and then to 100 K, and relaxed it. r²SCAN in our DFT code at 500 eV (PAW, Γ point, dipole correction) then relaxed it for up to 12 steps, towards 0.12 eV/Å. Atoms tagged 0 stayed where the potentials put them, and those tagged 2 moved as one body. The undoped stacks' and crystalline oxides' values were calculated beforehand in our DFT code, with the same PAW files. A threshold shift is the vacuum step of a blank, which is the same stack with a layer of HfO₂, less this stack's. The learned potential is poor for open 4f shells, so it melted Y in place of Tb, and only the DFT relaxation tells the two apart. There Tb is trivalent, with its 4f electrons held in the core, so their levels are left out of the gap.", "check_against_measurements": "This method missed its check: for six elements, differences between mean shifts were 0.32 V off, where 0.25 was allowed and predicting no change gives 0.44. That supports a large change's direction, and not its size. The other quantities are unchecked. No measured shift was compared for Tb.", "limits": "There is no silicon channel, gate metal or fixed charge, and the layer was put at the interface by hand. The potentials have no explicit long-range electrostatics. PET-MAD's energies favour large dipoles more than r²SCAN's do, so it probably exaggerates differences between layers. The slab's free faces can set its gap. The melt's height is fixed by an assumed volume for each oxide, which the added thickness mostly repeats.", "note": "This is one small glass. Its step scatters from glass to glass by 0.6 to 1.2 V, depending on the layer, so only the mean of many is a prediction. A state's shares are as our DFT code divides it among the atoms, and another division would give other shares.", "caution": "Some of these results are doubtful; see the notes after them.", "zero_of_the_shifts": "The blank only adds HfO₂ to HfO₂, which should shift nothing, yet its vacuum step lies 0.26 ± 0.05 V from that of the stack with no layer, for an unknown cause. So the zero of these shifts is unsure by about that much, and those from the blank were mostly more negative than the measured ones.", "threshold_shift_of_all_cells_V": {"mean": -0.387, "standard_error": 0.08, "cells": 128, "mean_from_the_stack_with_no_layer": -0.123}, "r2SCAN": {"vacuum_step_hafnia_less_silica_eV": -2.919, "slab_gap_eV": 2.265, "highest_filled_state_shares": {"O": 0.92, "Si": 0.08, "Hf": 0.0, "Tb": 0.0}, "lowest_empty_state_shares": {"O": 0.4, "Si": 0.0, "Hf": 0.6, "Tb": 0.0}, "threshold_shift_V": 1.491, "largest_force_left_eV_per_angstrom": 0.089, "dopants": {"Tb": {"effective_coordination_number": 5.39, "oxygen_bond_angstrom": 2.302, "share_of_its_oxygens_on_Si": 0.52, "share_of_its_oxygens_on_Hf": 0.52}}, "Si_O_Si_bridges": 41, "oxygens_on_one_Si": 14, "O_O_bonds": 0}, "structure_from_the_learned_potentials": {"cell_angstrom": [10.5, 10.5, 29.0], "elements": "O Si Si Si O O O Si O O O Si Si O Si O Si Si Si O Si O O Si O O O Si Si O O O O O Si O O Si O O Si O O O O Si O O Si O O O O Si O Si O O O Si Si O O Si O O O O O O O O O O O O O O O Hf O O O Hf O O O Hf O O Hf O Hf O O O O Hf O O O Hf O O Hf O O Hf Hf Hf O O O Hf O Hf O O O O O Hf Hf Hf Hf O O O Hf Hf O O Hf O O O Hf Hf Hf O Hf O O O Tb Tb O O O O O O O O Tb O Tb Tb Tb O Tb Tb O O", "tags": "00111100000110111001000110100110001110100111110011010100111110001101111012212111111212121221211121122221122121122121221212122111122212221121222111111111111111111111", "positions_angstrom": [[3.377, 3.662, 5.728], [4.443, 4.417, 6.712], [7.182, 6.63, 8.876], [7.389, 9.58, 15.792], [9.769, 9.013, 11.27], [0.761, 7.08, 12.107], [4.053, 10.207, 8.177], [3.452, 9.07, 7.174], [10.32, 10.194, 5.542], [0.429, 7.787, 6.825], [9.6, 4.135, 7.04], [4.306, 7.895, 13.051], [4.916, 1.155, 8.198], [0.727, 4.237, 5.085], [5.368, 5.634, 11.223], [4.971, 1.84, 6.837], [0.702, 8.279, 10.992], [1.226, 7.245, 8.174], [0.24, 4.218, 8.158], [0.436, 6.63, 14.623], [5.361, 7.169, 6.657], [0.87, 9.965, 7.997], [9.397, 2.346, 5.051], [8.592, 9.178, 10.177], [0.666, 1.308, 9.858], [4.699, 8.564, 6.27], [8.116, 2.064, 10.672], [9.644, 3.925, 5.453], [10.428, 0.563, 8.672], [2.848, 7.464, 13.642], [9.09, 10.27, 9.093], [4.219, 6.012, 6.59], [7.773, 5.666, 7.684], [6.551, 6.678, 5.665], [1.364, 2.232, 11.0], [3.991, 1.853, 9.501], [9.869, 3.872, 9.57], [0.819, 9.331, 6.497], [7.098, 0.117, 14.634], [2.749, 7.837, 8.012], [1.814, 3.294, 5.931], [8.171, 7.77, 9.476], [2.291, 1.347, 11.934], [4.372, 9.504, 12.763], [1.896, 4.285, 15.716], [1.245, 7.613, 13.573], [6.019, 4.172, 6.32], [0.948, 5.666, 8.27], [6.864, 0.958, 10.585], [6.284, 0.885, 9.071], [9.992, 1.498, 7.419], [2.018, 9.154, 11.043], [1.41, 1.772, 5.521], [3.664, 3.464, 9.66], [2.364, 9.515, 6.046], [7.235, 5.285, 6.175], [6.011, 5.056, 12.592], [2.133, 3.452, 10.235], [0.512, 7.693, 9.521], [9.216, 3.227, 10.936], [7.213, 4.197, 13.176], [4.112, 3.984, 8.237], [5.928, 7.349, 8.184], [10.37, 1.303, 5.837], [6.586, 5.816, 10.156], [0.067, 2.84, 11.824], [1.483, 3.366, 7.529], [7.367, 9.932, 10.92], [4.618, 7.018, 11.653], [8.525, 4.176, 12.132], [4.417, 4.425, 10.725], [8.346, 4.826, 5.058], [8.755, 6.797, 20.161], [3.513, 5.279, 22.131], [0.012, 0.028, 22.128], [8.75, 1.473, 20.294], [7.011, 7.806, 21.941], [5.447, 1.276, 20.258], [5.311, 6.425, 20.285], [0.572, 3.319, 16.801], [6.969, 6.546, 18.036], [10.25, 9.68, 19.335], [10.23, 1.768, 18.155], [0.013, 3.805, 23.517], [3.74, 0.755, 18.504], [8.761, 2.512, 23.888], [7.992, 8.099, 15.408], [1.762, 1.142, 22.411], [1.746, 1.796, 20.14], [5.261, 7.764, 23.897], [3.513, 3.804, 23.514], [1.019, 9.946, 16.379], [5.264, 1.141, 22.411], [7.388, 9.543, 19.266], [1.727, 6.524, 20.344], [7.093, 1.469, 18.167], [3.511, 2.553, 21.928], [8.805, 0.258, 18.556], [2.028, 8.674, 19.022], [1.766, 4.952, 23.948], [3.512, 0.026, 22.125], [8.762, 6.397, 22.428], [1.761, 2.511, 23.882], [5.653, 1.216, 11.619], [8.874, 5.344, 18.372], [8.762, 10.208, 23.945], [0.013, 5.281, 22.136], [7.045, 2.794, 19.813], [0.011, 9.061, 23.524], [3.736, 2.375, 19.744], [10.06, 7.053, 17.928], [5.262, 2.51, 23.883], [0.005, 2.557, 21.93], [6.848, 7.685, 19.757], [5.263, 4.95, 23.947], [3.472, 7.487, 19.684], [0.003, 7.808, 21.942], [8.76, 7.765, 23.903], [8.708, 4.041, 20.025], [7.011, 2.554, 21.928], [9.347, 4.564, 16.514], [8.762, 1.144, 22.414], [10.378, 2.839, 19.902], [5.264, 6.393, 22.425], [7.014, 3.804, 23.516], [7.135, 4.045, 18.115], [5.325, 4.59, 16.245], [0.733, 9.099, 13.976], [5.571, 10.458, 18.412], [3.512, 9.06, 23.52], [7.014, 5.28, 22.133], [1.763, 10.207, 23.942], [0.23, 7.768, 19.698], [5.261, 10.206, 23.943], [1.76, 7.765, 23.895], [8.764, 4.952, 23.949], [3.576, 3.045, 16.005], [5.168, 5.02, 18.312], [7.012, 9.059, 23.523], [3.872, 6.465, 18.077], [1.762, 6.394, 22.425], [7.013, 0.026, 22.128], [3.51, 7.804, 21.94], [5.251, 1.844, 16.111], [5.314, 0.964, 13.808], [3.635, 10.463, 10.887], [3.278, 1.828, 14.42], [8.712, 10.099, 16.661], [3.656, 3.558, 18.109], [7.851, 5.048, 14.43], [10.355, 2.542, 15.022], [2.026, 1.886, 16.734], [0.326, 4.324, 18.652], [5.283, 3.79, 19.98], [10.19, 8.312, 15.986], [6.738, 2.821, 13.843], [1.349, 0.778, 14.644], [6.468, 6.514, 15.559], [1.618, 0.201, 18.251], [6.078, 9.429, 16.764], [10.086, 4.634, 14.25], [7.034, 2.904, 16.137], [5.012, 8.84, 19.455], [5.365, 7.497, 14.177]]}, "structure_after_r2SCAN": {"cell_angstrom": [10.5, 10.5, 29.0], "elements": "O Si Si Si O O O Si O O O Si Si O Si O Si Si Si O Si O O Si O O O Si Si O O O O O Si O O Si O O Si O O O O Si O O Si O O O O Si O Si O O O Si Si O O Si O O O O O O O O O O O O O O O Hf O O O Hf O O O Hf O O Hf O Hf O O O O Hf O O O Hf O O Hf O O Hf Hf Hf O O O Hf O Hf O O O O O Hf Hf Hf Hf O O O Hf Hf O O Hf O O O Hf Hf Hf O Hf O O O Tb Tb O O O O O O O O Tb O Tb Tb Tb O Tb Tb O O", "tags": "00111100000110111001000110100110001110100111110011010100111110001101111012212111111212121221211121122221122121122121221212122111122212221121222111111111111111111111", "positions_angstrom": [[3.377, 3.662, 5.728], [4.443, 4.417, 6.712], [7.203, 6.622, 8.867], [8.294, 9.255, 15.538], [9.877, 8.85, 11.369], [1.155, 6.889, 11.848], [4.053, 10.207, 8.177], [3.452, 9.07, 7.174], [10.32, 10.194, 5.542], [0.429, 7.787, 6.825], [9.6, 4.135, 7.04], [4.744, 7.733, 13.012], [5.006, 1.097, 8.188], [0.727, 4.237, 5.085], [5.629, 5.472, 11.22], [5.084, 1.825, 6.862], [0.844, 8.235, 10.958], [1.226, 7.245, 8.174], [0.24, 4.218, 8.158], [0.989, 6.198, 14.341], [5.361, 7.169, 6.657], [0.87, 9.965, 7.997], [9.397, 2.346, 5.051], [8.706, 9.098, 10.269], [0.728, 1.288, 9.848], [4.699, 8.564, 6.27], [8.239, 2.01, 10.6], [9.644, 3.925, 5.453], [10.428, 0.563, 8.672], [3.328, 7.077, 13.472], [9.156, 10.234, 9.201], [4.219, 6.012, 6.59], [7.773, 5.666, 7.684], [6.551, 6.678, 5.665], [1.474, 2.132, 11.012], [4.148, 1.823, 9.52], [9.97, 3.828, 9.559], [0.819, 9.331, 6.497], [8.002, -0.065, 14.524], [2.749, 7.837, 8.012], [1.814, 3.294, 5.931], [8.163, 7.759, 9.526], [2.38, 1.223, 11.964], [4.625, 9.351, 12.744], [2.956, 4.03, 15.682], [1.738, 7.25, 13.318], [6.019, 4.172, 6.32], [0.948, 5.666, 8.27], [7.01, 0.885, 10.54], [6.355, 0.688, 9.073], [9.992, 1.498, 7.419], [2.131, 9.163, 10.958], [1.41, 1.772, 5.521], [3.784, 3.422, 9.678], [2.364, 9.515, 6.046], [7.235, 5.285, 6.175], [6.244, 4.852, 12.601], [2.275, 3.361, 10.311], [0.49, 7.762, 9.476], [9.342, 3.157, 10.883], [7.524, 4.077, 13.149], [4.112, 3.984, 8.237], [5.928, 7.349, 8.184], [10.37, 1.303, 5.837], [6.766, 5.637, 10.088], [0.18, 2.78, 11.822], [1.483, 3.366, 7.529], [7.522, 9.905, 11.052], [5.071, 6.947, 11.593], [8.725, 4.182, 12.007], [4.563, 4.358, 10.748], [8.346, 4.826, 5.058], [9.81, 6.373, 19.951], [4.586, 4.838, 21.889], [1.084, -0.413, 21.886], [9.805, 1.04, 20.062], [8.084, 7.366, 21.699], [6.502, 0.831, 20.025], [6.353, 5.992, 20.038], [1.518, 3.044, 16.493], [8.042, 6.193, 17.842], [11.259, 9.22, 19.034], [11.21, 1.391, 17.902], [1.085, 3.364, 23.275], [4.744, 0.331, 18.299], [9.833, 2.071, 23.646], [8.78, 7.759, 15.101], [2.835, 0.701, 22.169], [2.766, 1.379, 19.915], [6.334, 7.323, 23.654], [4.586, 3.363, 23.272], [1.947, 9.565, 16.111], [6.336, 0.7, 22.169], [8.414, 9.142, 19.006], [2.827, 6.096, 20.09], [8.109, 1.068, 17.931], [4.583, 2.112, 21.685], [9.835, -0.132, 18.309], [3.069, 8.26, 18.768], [2.839, 4.511, 23.706], [4.585, -0.415, 21.883], [9.835, 5.956, 22.186], [2.834, 2.07, 23.64], [5.827, 1.185, 11.59], [9.837, 4.943, 18.143], [9.835, 9.767, 23.703], [1.086, 4.84, 21.893], [8.066, 2.368, 19.595], [1.084, 8.62, 23.281], [4.752, 1.935, 19.536], [11.08, 6.606, 17.706], [6.335, 2.069, 23.641], [1.077, 2.116, 21.688], [7.899, 7.302, 19.54], [6.335, 4.51, 23.704], [4.539, 7.114, 19.403], [1.076, 7.367, 21.7], [9.832, 7.324, 23.661], [9.717, 3.609, 19.79], [8.084, 2.114, 21.686], [10.163, 4.153, 16.263], [9.834, 0.704, 22.171], [11.41, 2.438, 19.638], [6.337, 5.952, 22.182], [8.086, 3.363, 23.274], [8.054, 3.663, 17.946], [6.198, 4.182, 16.121], [1.29, 8.731, 13.785], [6.582, 10.075, 18.184], [4.585, 8.619, 23.278], [8.087, 4.839, 21.891], [2.836, 9.766, 23.7], [1.291, 7.325, 19.438], [6.334, 9.766, 23.701], [2.832, 7.324, 23.653], [9.837, 4.512, 23.707], [4.496, 2.708, 15.85], [6.153, 4.583, 18.171], [8.085, 8.618, 23.28], [5.108, 6.231, 17.733], [2.835, 5.953, 22.183], [8.086, -0.414, 21.886], [4.583, 7.364, 21.698], [6.098, 1.395, 16.043], [6.04, 0.56, 13.7], [3.844, 10.391, 10.869], [4.133, 1.543, 14.229], [9.624, 9.694, 16.432], [4.596, 3.212, 18.01], [8.271, 4.851, 14.388], [11.297, 2.309, 14.719], [2.927, 1.567, 16.532], [1.282, 3.949, 18.392], [6.303, 3.338, 19.831], [11.025, 7.946, 15.813], [7.286, 2.59, 13.703], [2.16, 0.482, 14.353], [6.99, 6.462, 15.594], [2.609, -0.192, 17.964], [6.994, 8.969, 16.527], [10.476, 4.298, 13.955], [7.875, 2.535, 15.936], [6.066, 8.464, 19.29], [5.84, 7.453, 14.142]]}, "notes_on_the_results": {"known_limit": "Where our DFT code holds a lanthanide's 4f shell in the core, it uses pslibrary's PAW files with an added f projector. That projector was set by agreement with VASP, so a repeat in VASP isn't wholly independent. "}, "run_times": ["melt and quench of 2 cells with the learned potential PET-MAD, 64 runs (164 atoms): 2,140 to 5,360 s each on 4 vCPUs (AMD EPYC, Intel Xeon).", "r²SCAN relaxation in our DFT code, 128 runs (164 atoms): 125 to 1,209 s each on 16 vCPUs (AMD EPYC, Intel Xeon).", "HSE06 single point in our DFT code, 4 runs (164 atoms): 485 to 1,834 s each on 16 vCPUs (AMD EPYC, Intel Xeon)."]}